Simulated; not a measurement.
{"formula": "LiLa2Rh4As3", "space_group": "P-4m2", "property": "plasma frequency and Fermi velocity", "method": {"name": "r²SCAN", "program": "The DFT code and BoltzTraP2 26.3.1", "known_error": "In our tests on 28 metals, its plasma frequencies missed the measured ones by 13% in the median and were mostly too high, most of all in the magnets Fe and FeSn, at 1.7 and 2.6 times the measured."}, "notes": ["BoltzTraP2 interpolated the bands from 276 irreducible k-points. The sums over the Fermi surface are at 300 K, without spin–orbit coupling. The plasma frequency is Drude's, unscreened. All electrons are taken to have one mean free path λ, which isn't calculated. Correlations that make electrons heavier are left out."], "values": {"plasma_frequency_eV": 2.54, "rms_fermi_velocity_1e5_m_per_s": 3.53, "resistivity_times_mean_free_path_1e-16_ohm_m2": 30.3, "lowest_plasma_frequency_eV": 1.82, "highest_plasma_frequency_eV": 2.84, "resistivity_times_mean_free_path_along_best_axis_1e-16_ohm_m2": 24.8, "resistivity_times_mean_free_path_along_worst_axis_1e-16_ohm_m2": 54.6}, "structure": {"cell": {"a": 4.162, "c": 10.434}, "sites": [["Li", "1a", 0, 0, 0], ["La", "2g", 0, 0.5, 0.2426], ["Rh", "1c", 0.5, 0.5, 0.5], ["Rh", "1d", 0, 0, 0.5], ["Rh", "2g", 0, 0.5, 0.866], ["As", "1b", 0.5, 0.5, 0], ["As", "2g", 0, 0.5, 0.6342]], "relaxed_in": "r²SCAN", "starting_structure": "a calculated one from the Alexandria database"}, "ground_state": {"method": "r²SCAN", "program": "dft", "energy_above_hull_meV_per_atom": 0, "magnetic_order": "none"}, "notes_on_the_results": {"notes": ["The plasma frequency is 2.84 eV in the ab plane and 1.82 along c, with a root mean square of 2.54. On their own k-mesh, these sums have 0.36 states per eV and atom at the Fermi level.", "The resistivity times λ is 24.8 × 10⁻¹⁶ Ω m² in the ab plane and 54.6 along c, with a harmonic mean of 30.3."]}, "run_times": {"this_property": ["r²SCAN single point with band energies (10 atoms, 256 k-points, bands at 50 k-points): 18 s on 4 vCPUs (Intel Xeon).", "r²SCAN single point with band energies, 4 runs (10 atoms, 256 k-points): from 13 s (bands at 126 k-points) to 2.4 min (bands at 320 k-points) on 16 vCPUs (Intel Xeon), summing to 4.2 min.", "BoltzTraP2, band interpolation and Boltzmann transport, 3 runs (10 atoms, 7 bands): from 3 s (276 irreducible k-points) to 4 s (126 irreducible k-points) on 4 vCPUs (AMD EPYC), summing to 11 s.", "Together these used 70 vCPU-minutes."]}}